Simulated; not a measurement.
{"formula": "FeCrTe4", "space_group": "P2/m", "property": "one free layer's structure and bands, and the energy to peel it off the crystal", "method": {"name": "r²SCAN+rVV10", "program": "dft", "known_error": "Layers with moments or a Hubbard U are all but untested against measurement, and in our tests of r²SCAN+rVV10 on others its exfoliation energies lay within the wide scatter of measurements for three crystals and 35% under the one measurement for a fourth, and of gapless layers only graphene has been compared, whose work function it put 0.3 eV too low."}, "notes": ["Energies are for each Å² that the layer has in the crystal.", "The layer's values leave out spin–orbit coupling.", "The free layer keeps the order of spins that it has within the crystal, though the crystal as a whole is antiferromagnetic, and no other was tried.", "r²SCAN can give a metal moments that the real one lacks, so the layer's may be false, and so may the bands that it has with them.", "The shortest contact between the crystal's layers is Te–Te.", "The layer was relaxed with about 14 Å of vacuum between its images, keeping its symmetry, and wasn't tested for distortions or unstable vibrations. Its cell is converged to about 0.3% by its stress, with any steps made between relaxations in fixed cells.", "The space group and the ground state are the bulk crystal's, as are the sizes of the errors in the later notes, though their warnings about the method hold for the layer too.", "The remaining notes are on the crystal's structure and ground state.", "r²SCAN+rVV10 can give a metal moments that are too large, or that the real one lacks, and can choose the wrong order."], "caution": "Some of these results are doubtful; see the notes after them.", "structure": {"free_layer": {"layer_group_in_its_standard_setting": "p2/m11", "cell": {"a": 3.651, "b": 6.573, "gamma": 90.0}, "columns": ["element", "x", "y", "height_Å", "moment_within_its_sphere_μB"], "atoms": [["Fe", 0.0, 0.0, 0.0, 2.45], ["Cr", 0.5, 0.5, 0.0, 2.94], ["Te", 0.0, 0.6752, -1.609, -0.13], ["Te", 0.5, 0.1634, -1.55, -0.1], ["Te", 0.5, 0.8366, 1.55, -0.1], ["Te", 0.0, 0.3248, 1.609, -0.13]], "relaxed_in": "r²SCAN+rVV10"}, "bulk_crystal": {"cell": {"a": 5.866, "b": 3.939, "c": 6.622, "beta": 90.68}, "sites": [["Fe", "1a", 0, 0, 0], ["Cr", "1f", 0, 0.5, 0.5], ["Te", "2m", 0.2562, 0, 0.6706], ["Te", "2n", 0.239, 0.5, 0.158]], "relaxed_in": "r²SCAN+rVV10", "starting_structure": "a calculated one from the Alexandria database"}}, "values": {"exfoliation_energy_meV_per_Å2": 25.9, "exfoliation_energy_meV_per_atom": 113, "exfoliation_energy_without_relaxing_the_layer_meV_per_Å2": 32.7, "layer_band_gap_eV": 0.0, "layer_states_at_fermi_level_per_eV_per_atom": 0.45, "layer_work_function_eV": 5.12, "layer_magnetic_order": "ferromagnetic", "layer_net_moment_μB_per_formula_unit": 4.9, "layer_thickness_between_outermost_nuclei_Å": 3.22, "layer_strain_when_freed_percent": {"least": -7.3, "greatest": -0.7}, "layer_spacing_in_the_crystal_Å": 5.87, "shortest_contact_between_layers_Å": 3.67}, "ground_state": {"method": "r²SCAN+rVV10", "program": "dft", "energy_above_hull_meV_per_atom": 32, "magnetic_order": "antiferromagnetic"}, "notes_on_the_results": {"notes": ["The layer's energy falls unusually far as it relaxes. That may mean that its electrons have settled in another state than the crystal's, and then its values are false."]}, "run_times": {"this_property": ["r²SCAN+rVV10 single point, 12 runs (spin-polarised): from 16 s (6 atoms, 135 k-points, cell with vacuum) to 8.8 min (12 atoms, 756 k-points) on 16 vCPUs (AMD EPYC), summing to 42 min.", "r²SCAN+rVV10 relaxation in a fixed cell, 8 runs (6 atoms, 126 k-points, spin-polarised, cell with vacuum): from 18 s to 25 s (both of those: 4 steps) on 16 vCPUs (AMD EPYC), summing to 3.0 min.", "r²SCAN+rVV10 single point with band energies (6 atoms, 135 k-points, bands at 161 k-points, spin-polarised, cell with vacuum): 26 s on 16 vCPUs (AMD EPYC).", "Together these used 12 vCPU-hours."]}}